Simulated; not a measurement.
{"formula": "CsPb2Br5", "space_group": "I4/mcm", "property": "the elastic constants, and the bulk, shear and Young's moduli", "method": {"name": "small strains, starting from the crystal as relaxed in r²SCAN+rVV10", "program": "our DFT code", "run_in": "r²SCAN+rVV10", "as_run": ["Our DFT code strained the relaxed crystal, in r²SCAN+rVV10."], "by_quantity": ["bulk modulus: r²SCAN+rVV10, Hill's mean"], "in_general": "The cell is strained slightly along each independent direction, its atoms are relaxed, and the elastic constants are read from the stresses, in the ground state's own method and magnetic order. The moduli are Hill's means for a dense polycrystal at 0 K. They say how a perfect crystal gives at first, and nothing of when it yields or breaks. Our DFT code, VASP or ABINIT gives the forces and stresses, and our own scripts fit the constants to them. Outside our DFT code they also relax the atoms, and they correct VASP's stress for its cutoff."}, "notes": ["Our DFT code strained the relaxed crystal, in r²SCAN+rVV10."], "structure": {"cell": {"a": 8.452, "c": 14.983}, "sites": [["Cs", "4a", 0, 0, 0.25], ["Pb", "8h", 0.1653, 0.6653, 0], ["Br", "4c", 0, 0, 0], ["Br", "16l", 0.1527, 0.6527, 0.3691]], "relaxed_in": "r²SCAN+rVV10", "starting_structure": "a calculated one from the Materials Project"}, "values": {"bulk_modulus_in_GPa": 19, "shear_modulus_in_GPa": 11, "Young's_modulus_in_GPa": 28}, "notes_on_the_results": {"notes": ["Elastic constants in GPa (atoms relaxed under strains of about 1%, x along a and y in the plane of a and b): C₁₁ = 39.3, C₁₂ = 22.9, C₁₃ = 10.4, C₃₃ = 20.4, C₄₄ = 11.4, C₆₆ = 18.2.", "A polycrystal, by Hill's mean: bulk modulus 18.9 GPa, shear modulus 11.3 GPa, Young's modulus 28.2 GPa, Poisson's ratio 0.25."]}, "run_times": {"this_calculation": ["Our DFT code, r²SCAN+rVV10 relaxation in a fixed cell for the elastic constants, 5 runs (16 atoms, 32 k-points): from 5 s (1 step) to 40 s (4 steps) on 16 vCPUs, summing to 1.7 min."]}}